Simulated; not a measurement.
{"formula": "Ru5Ir3", "space_group": "Pmm2", "property": "plasma frequency and Fermi velocity", "method": {"name": "r²SCAN", "program": "The DFT code and BoltzTraP2 26.3.1", "known_error": "In our tests on 28 metals, its plasma frequencies missed the measured ones by 13% in the median and were mostly too high, most of all in the magnets Fe and FeSn, at 1.7 and 2.6 times the measured."}, "notes": ["BoltzTraP2 interpolated the bands from 2104 irreducible k-points. The sums over the Fermi surface are at 300 K, without spin–orbit coupling. The plasma frequency is Drude's, unscreened. All electrons are taken to have one mean free path λ, which isn't calculated. Correlations that make electrons heavier are left out."], "values": {"plasma_frequency_eV": 7.34, "rms_fermi_velocity_1e5_m_per_s": 6.03, "resistivity_times_mean_free_path_1e-16_ohm_m2": 5.83, "lowest_plasma_frequency_eV": 6.86, "highest_plasma_frequency_eV": 7.99, "resistivity_times_mean_free_path_along_best_axis_1e-16_ohm_m2": 5.09, "resistivity_times_mean_free_path_along_worst_axis_1e-16_ohm_m2": 6.9}, "structure": {"cell": {"a": 2.718, "b": 4.298, "c": 9.425}, "sites": [["Ru", "1a", 0, 0, 0], ["Ru", "1a", 0, 0, 0.4924], ["Ru", "1b", 0, 0.5, 0.165], ["Ru", "1c", 0.5, 0, 0.2476], ["Ru", "1d", 0.5, 0.5, 0.41], ["Ir", "1b", 0, 0.5, 0.6605], ["Ir", "1c", 0.5, 0, 0.7458], ["Ir", "1d", 0.5, 0.5, 0.9167]], "relaxed_in": "r²SCAN", "starting_structure": "a calculated one from the Alexandria database"}, "ground_state": {"method": "r²SCAN", "program": "dft", "energy_above_hull_meV_per_atom": 31, "magnetic_order": "none"}, "notes_on_the_results": {"notes": ["The plasma frequency is 7.99 eV along a, 7.14 along b and 6.86 along c, with a root mean square of 7.34. On their own k-mesh, these sums have 0.78 states per eV and atom at the Fermi level.", "The resistivity times λ is 5.09 × 10⁻¹⁶ Ω m² along a, 5.77 along b and 6.90 along c, with a harmonic mean of 5.83."]}, "run_times": {"this_property": ["r²SCAN single point with band energies (8 atoms, 396 k-points, bands at 138 k-points): 28 s on 4 vCPUs (AMD EPYC).", "r²SCAN single point with band energies, 7 runs (8 atoms, 396 k-points): from 20 s (bands at 800 k-points) to 38 s (bands at 1,052 k-points) on 16 vCPUs, summing to 3.2 min.", "BoltzTraP2, band interpolation and Boltzmann transport, 4 runs (8 atoms, 13 bands): from 13 s (138 irreducible k-points) to 33 s (2,104 irreducible k-points) on 4 vCPUs (Intel Xeon), summing to 77 s.", "Together these used 58 vCPU-minutes."]}}